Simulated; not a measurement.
{"formula": "CdZn3Se4", "space_group": "Amm2", "property": "point defect", "of": {"defect": "interstitial Zn"}, "method": {"name": "r²SCAN+rVV10 supercell at one k-point, searched from several starting structures in PBEsol, corrected for its size, and set against HSE06's band edges", "program": "VASP 6.6.1, with our DFT code for the band edges and the permittivity, and pydefect 0.10.1 for the correction"}, "notes": ["Charges from +2 to 0 were calculated, in a supercell of 48 atoms whose images lie 10.8 Å apart. There, at one mean-value k-point, away from Γ, VASP relaxed eight defect structures with PBEsol, and then, with r²SCAN+rVV10, the best at each charge that the defect held. A relaxation stops, often at its first step in the second functional, once it is predicted to gain under 4 meV more in the first or 8 meV in the second, and that gain is counted. One that runs out of steps may have up to 50 meV left. The size correction (after Kumagai and Oba) uses a static permittivity of 9.6 to 9.7 by axis.", "Only its likeliest places were calculated, so a lower one may have been missed. Only the nearest neighbours are listed, so longer bonds may be left out.", "The remaining notes are on the crystal's structure and ground state.", "The gap in r²SCAN+rVV10 is typically 20 to 30% too narrow, by our tests."], "caution": "Some of these results are doubtful; see the notes after them.", "values": {"host_band_gap_eV": 2.03, "stable_charges": [2, 0], "further_charges_may_be_stable": true, "transition_levels": [{"charges": "+2/0", "above_valence_band_eV": 1.92, "below_conduction_band_eV": 0.11}], "formation_energy_with_fermi_level_at_valence_band_top_eV": {"+2": -0.66, "0": 3.19}, "formation_energy_with_fermi_level_in_mid_gap_eV": 1.38, "growth_for_these_energies": {"favours_the_defect": "most", "chemical_potentials_from_elements_at_0_K_eV": {"Zn": -0.2}, "in_equilibrium_with": ["the phases into which the crystal would decompose, in its place", "elemental Cd", "solid CdSe from the Materials Project", "solid ZnSe from the Materials Project"]}, "opposite_growth": {"chemical_potentials_from_elements_at_0_K_eV": {"Zn": -1.66}, "in_equilibrium_with": ["the phases into which the crystal would decompose, in its place", "elemental Se", "solid ZnSe from the Materials Project"], "adds_to_formation_energy_eV": 1.45}}, "structure": {"cell": {"a": 4.057, "b": 8.147, "c": 11.548}, "sites": [["Cd", "2a", 0, 0, 0], ["Zn", "2a", 0, 0, 0.4969], ["Zn", "4e", 0.5, 0.2486, 0.2477], ["Se", "2b", 0.5, 0, 0.3722], ["Se", "2b", 0.5, 0, 0.8606], ["Se", "4d", 0, 0.2381, 0.6284]], "relaxed_in": "r²SCAN+rVV10", "starting_structure": "a calculated one from the Materials Project"}, "ground_state": {"method": "r²SCAN+rVV10", "program": "our DFT code", "energy_above_hull_meV_per_atom": 19, "magnetic_order": "none"}, "notes_on_the_results": {"notes": ["Aligned by the mean electrostatic potential, HSE06's valence-band top lies 0.30 eV below r²SCAN+rVV10's, and its conduction-band bottom 0.27 eV above r²SCAN+rVV10's, whose gap is 1.46 eV with the supercell's settings. Unless it is said below, a deep level stays put while those edges move, so its depth changes by that edge's shift.", "The level (+2/0) takes more than one electron at once, but there the charge +1 lies 0.03 eV higher by a hydrogen-like estimate, so near that a negative U isn't shown.", "At a charge of +2, it has 4 Se at 2.44 Å. At a charge of 0, it has 4 Se at 2.72 to 2.81 Å, 4 Zn at 2.73 to 2.90 Å and 2 Cd at 2.89 to 2.92 Å.", "These energies put the crystal 19 meV per atom above its competing phases of other formulas, which is within the functional's error, so it is taken as level with them, which narrows the chemical potentials' range or fixes them. From its element at 0 K, whatever else that would form, it costs 0.20 eV less.", "No run was made at a negative charge, since the search stops where PBEsol shows no level of the defect's own for more electrons, so such a state isn't ruled out.", "With the Fermi level less than 0.33 eV above the valence-band top its energy is below zero, so it would form until it had pushed the Fermi level back.", "The remaining notes are on the crystal's structure and ground state.", "Another structure of this formula, one from the Materials Project in space group P-43m, lies 6 meV per atom below the crystal."], "on_the_method": {"known_error": "This sort of defect wasn't checked systematically, but donors' levels deeper than 0.1 eV were 0.4 eV from measured ones on average, and anion vacancies' 0.6 eV; formation energies were 0.5 eV off for Schottky and Frenkel pairs, nearly all in halides, and a like calculation of neutral oxygen vacancies was 0.8 eV off."}}, "run_times": {"this_property": ["Our DFT code, r²SCAN single point, 2 runs (8 atoms): 9 s (54 k-points) and 20 s (224 k-points) on 4 vCPUs (AMD EPYC).", "Our DFT code, r²SCAN single point with band energies, 2 runs (8 atoms, 54 k-points): 8 s (bands at 4 k-points) and 14 s (bands at 76 k-points) on 4 vCPUs (AMD EPYC).", "Our DFT code, HSE06 single point (8 atoms, 54 k-points): 24 s on 16 vCPUs (AMD EPYC).", "Our DFT code, r²SCAN single point with band energies (8 atoms, 96 k-points, bands at 4 k-points): 11 s on 4 vCPUs (Intel Xeon).", "Our DFT code, r²SCAN DFPT Γ-point phonons, permittivity and Born charges with their ground state (8 atoms, 80 k-points, 539-point k-mesh for the density and further k-points of its own for the field's response): 2.6 min on 16 vCPUs (Intel Xeon).", "pydefect, finite-size charge corrections, 7 runs: 2 to 3 s each on 4 vCPUs (Intel Xeon), summing to 17 s.", "Its runs, timed or not, include those on the perfect crystal, and any on an element, but not those behind its hull of competing phases."]}}